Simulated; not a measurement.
{"formula": "Sr2Ir3PdGe4", "space_group": "P-4m2", "property": "Bader charges", "method": {"name": "r²SCAN, with Bader's analysis of the density", "program": "our DFT code", "known_error": "In our tests on over 100 crystals, our DFT code's and VASP's mean charges of an element differed by 0.01 e in the median, and by about 0.3 e at most, in perchlorates, where our DFT code's match a calculation with all the electrons."}, "notes": ["Sites are numbered by element in the order of the structure's list, and are given only where an element's atoms differ by 0.05 e or more.", "A Bader charge is not an oxidation state: in a salt it's usually smaller, and in an alloy it also counts how the atoms share the space.", "Our own script averages the atoms' charges, and gives any maximum of the density on a bond between two like atoms of a non-metal or metalloid to those atoms.", "Electrons between the atoms, as in an electride, count as an atom's unless the density has a maximum there.", "The values leave out spin–orbit coupling."], "values": {"mean_charges_e": {"Sr": 1.41, "Ir": -1.12, "Pd": -0.46, "Ge": 0.25}, "charges_of_unlike_sites_e": {"Ir1": -0.92, "Ir2": -1.22, "Ge1": 0.32, "Ge2": 0.32, "Ge3": 0.18}, "mean_basin_volumes_Å3": {"Sr": 17.1, "Ir": 24.1, "Pd": 19.4, "Ge": 16.2}}, "structure": {"cell": {"a": 4.351, "c": 10.056}, "sites": [["Sr", "2g", 0, 0.5, 0.253], ["Ir", "1a", 0, 0, 0], ["Ir", "2g", 0, 0.5, 0.6245], ["Pd", "1b", 0.5, 0.5, 0], ["Ge", "1c", 0.5, 0.5, 0.5], ["Ge", "1d", 0, 0, 0.5], ["Ge", "2g", 0, 0.5, 0.872]], "relaxed_in": "r²SCAN", "starting_structure": "a calculated one from the Alexandria database"}, "ground_state": {"method": "r²SCAN", "program": "our DFT code", "energy_above_hull_meV_per_atom": 66, "magnetic_order": "none"}, "run_times": {"this_property": ["Our DFT code, r²SCAN single point with Bader charges (10 atoms, 486 k-points): 52 s on 4 vCPUs (AMD EPYC)."]}}